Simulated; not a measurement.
{"formula": "Ca5ZnO6", "space_group": "C2/m", "property": "point defect", "of": {"defect": "Li on Ca's site", "site": ["Ca", "4g", 0, 0.3361, 0]}, "method": {"name": "r²SCAN supercell at one k-point, searched from several starting structures in PBEsol, corrected for its size, and set against HSE06's band edges", "program": "VASP 6.6.1, with our DFT code for the band edges and the permittivity, and pydefect 0.10.1 for the correction", "known_error": "Twenty-four acceptors' levels were 0.26 eV from measured ones on average, and mostly too deep, and localised holes were up to 0.8 eV too deep; formation energies were 0.5 eV off for Schottky and Frenkel pairs, nearly all in halides, and a like calculation of neutral oxygen vacancies was 0.8 eV off."}, "notes": ["This Li has no valence electron left to give once the defect's charge is −1, so at +1 the further holes are on the host's atoms. Only the nearest neighbours are listed, so longer bonds may be left out. HSE06 often makes so wide a gap too narrow, by a few tenths of an eV or, in the widest, by over 2 eV, so levels may lie further from one edge or both than is given, and one just inside the true gap may be missed. The edges' error also passes into the formation energies of charged states, and of those with a shallow or localised carrier.", "The remaining notes are on the crystal's structure and ground state.", "The gap in r²SCAN is typically 20 to 30% too narrow, by our tests."], "caution": "Some of these results are doubtful; see the notes after them.", "values": {"host_band_gap_eV": 5.14, "stable_charges": [1, 0, -1], "transition_levels": [{"charges": "+1/0", "above_valence_band_eV": null, "below_conduction_band_eV": null}, {"charges": "0/-1", "above_valence_band_eV": 0.96, "below_conduction_band_eV": 4.18, "kind": "hole localised at the defect"}], "formation_energy_with_fermi_level_at_valence_band_top_eV": {"+1": 1.08, "0": 1.19, "-1": 2.15}, "formation_energy_with_fermi_level_in_mid_gap_eV": -0.42, "growth_for_these_energies": {"favours_the_defect": "most", "chemical_potentials_from_elements_at_0_K_eV": {"Li": -2.47, "Ca": -5.34}, "in_equilibrium_with": ["the phases into which the crystal would decompose, in its place", "O₂ gas at 1000 K and 1 bar", "solid CaO from the Materials Project", "solid ZnO from the Materials Project", "solid Li₁₀Zn₄O₉ from the Materials Project"]}, "unpaired_electrons": {"+1": 0, "0": 1, "-1": 0}}, "structure": {"cell": {"a": 5.769, "b": 10.009, "c": 5.758, "beta": 109.37}, "sites": [["Ca", "2a", 0, 0, 0], ["Ca", "4g", 0, 0.3361, 0], ["Ca", "4h", 0, 0.1672, 0.5], ["Zn", "2d", 0, 0.5, 0.5], ["O", "4i", 0.2589, 0, 0.7417], ["O", "8j", 0.2444, 0.3381, 0.7465]], "relaxed_in": "r²SCAN", "starting_structure": "a calculated one from the Alexandria database"}, "ground_state": {"method": "r²SCAN", "program": "our DFT code", "energy_above_hull_meV_per_atom": 58, "magnetic_order": "none"}, "notes_on_the_results": {"notes": ["Charges from +3 to −1 were calculated, in a supercell of 72 atoms whose images lie 10.0 Å apart. There, at one mean-value k-point, away from Γ, VASP relaxed 17 defect structures with PBEsol, and then, with r²SCAN, the best at each charge that the defect held. A relaxation stops, often at its first step in the second functional, once it is predicted to gain under 4 meV more in the first or 8 meV in the second, and that gain is counted. One that runs out of steps may have up to 50 meV left. The size correction (after Kumagai and Oba) uses a static permittivity of 27 to 72 by axis. Of three sites it is on the one that is lowest at a charge of −1, by 0.04 and 0.22 eV in PBEsol. Its other charges were started only there, and on another site its levels may differ.", "Aligned by the mean electrostatic potential, HSE06's valence-band top lies 0.73 eV below r²SCAN's, and its conduction-band bottom 0.24 eV above r²SCAN's, whose gap is 4.17 eV with the supercell's settings. Unless it is said below, a deep level stays put while those edges move, so its depth changes by that edge's shift.", "The level (+1/0) isn't settled, since if the localised hole comes out too deep, it comes out too near the valence band. The crossing (+1/−1) doesn't depend on that, and lies 0.54 eV above the valence-band top. At the level (0/−1) the hole is localised on and around one O (one with 4 Ca and 1 Zn neighbours). Its energy is taken from the orbital that it empties, in the distorted cell with that orbital filled, since r²SCAN would spread it out, and moves with the valence-band top from r²SCAN to HSE06. In our tests holes that spread this far over their neighbours came out 0.2 to 0.3 eV too deep in a cell of the usual size.", "At a charge of −1, it has 4 O at 2.08 to 2.42 Å, where Ca had 6 O at 2.34 to 2.43 Å (of which 2 O are now 2.92 Å away), and lies 0.3 Å off the site. At a charge of +1, it has 4 O at 1.95 to 2.16 Å, where Ca had 6 O at 2.34 to 2.43 Å (of which 2 O are now 2.75 to 3.14 Å away), and lies 0.5 Å off the site, and one O atom has moved 1.7 Å off its site, and two O have formed a bond of 1.51 Å. At a charge of 0 the defect has the localised hole. 31% of its orbital is on one O, with 25% on one Zn and 31% in all on four more O nearby. The first O's bond to Zn, of 2.07 Å, shortens by 0.08 Å, and its 4 bonds to Ca, of 2.31 to 2.35 Å, lengthen by 0.06 Å.", "These energies put the crystal 58 meV per atom above its competing phases of other formulas, so it is taken as level with them, which narrows the chemical potentials' range or fixes them.", "The following capture's numbers are only for information, and aren't settled, since the carrier is loosely trapped, and in GaN such a one's emission came out 0.8 eV too low. At a charge of 0 the defect can capture an electron from the conduction-band bottom, which frees 4.18 eV. The atoms then move, by 1.6 amu^½ Å in mass-weighted distance, and give 0.84 eV to phonons, so the emission peaks at 3.35 eV. Of that relaxation, 0.44 eV is the correction for the cell's size, mostly for the ions' polarisation beyond it. The motion and its forces are only those within the cell. By the forces that set off that motion, the phonons' mean energy is 58 meV, and so the Huang–Rhys factor is 15. That makes the band 0.52 eV wide at half its height in the cold, and 0.58 eV at 300 K. The two states' parabolas cross 3.3 eV up, which is the classical barrier to capture without light. Any error in HSE06's gap passes into these energies.", "These further numbers aren't settled. A state at a charge of +2 isn't counted, since this method can't put a further, loosely held hole on the same footing as the trapped first one. If it is counted, then by r²SCAN's own states, at +2, +1 and −1, without the trapped one, (+2/+1) lies 0.03 eV above the valence-band top. A carrier in a wide orbital is counted from its band edge there, and moves with it from r²SCAN to HSE06. The energy of so spread a hole depends on the cell. At its one k-point, the perfect crystal's highest filled level lies 0.04 eV below the valence-band top.", "By this method a hole also traps itself in the perfect crystal, by 0.58 eV, so no more than the rest of its depth binds it to the defect.", "These numbers aren't settled, and are only for information. Counted from the valence-band top, the runs put the level (+1/0) at 0.11 eV.", "O₂ is taken as no richer than at 1000 K and 1 bar, and all else is at 0 K. With the Fermi level less than 2.99 eV below the conduction-band bottom its energy is below zero, so it would form until it had pushed the Fermi level back. No growth is in equilibrium with so unstable a crystal. Its own atoms' chemical potentials are on average 0.06 eV higher than those that are used, and one element's may be many times that, which would shift the formation energies, but not the levels."]}, "run_times": {"this_property": ["Our DFT code, r²SCAN single point (12 atoms, 4×4×4 k-mesh): 4 s on 4 vCPUs (AMD EPYC 9R45).", "Our DFT code, HSE06 single point with band energies (12 atoms, 36 k-points, bands at 4 k-points): 48 s on 16 vCPUs (AMD EPYC).", "Our DFT code, r²SCAN single point with band energies (12 atoms, 5×5×5 k-mesh, bands at 4 k-points): 12 s on 4 vCPUs (AMD EPYC).", "Our DFT code, r²SCAN DFPT Γ-point phonons, permittivity and Born charges with their ground state (12 atoms, 4×4×4 k-mesh, further k-points of its own for the field's response): 31 s on 16 vCPUs (AMD EPYC).", "pydefect, finite-size charge corrections, 24 runs: 2 to 3 s each on 4 vCPUs, summing to 56 s.", "Its runs, timed or not, include those on the perfect crystal, and any on an element, but not those behind its hull of competing phases."]}}